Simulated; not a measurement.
{"formula": "RbCaNpBr6", "space_group": "P-31c", "property": "orbital make-up of the electronic states", "method": {"name": "r²SCAN+U (U = 1 eV on Np), with Löwdin's projections of the states", "program": "dft", "known_error": "We haven't tested it with a U on an f shell, and without a U another choice of orbitals often changes a share by 10 to 60% of itself, and typically moves a centre by 0.1 eV, or by 0.3 for an early metal's d and 0.7 for a metal's p."}, "notes": ["The DFT code projects the states on free atoms' orbitals, made orthogonal by Löwdin's method, and our own script averages over energy, so counts and shares are approximate.", "A shell's centre is the mean energy of the middle 80% of its filled states, over all its element's atoms, and its marks are the means around their 10% and 90% points. Its count includes its share of the bonds, so a formally empty shell has one too.", "Energies are from the valence-band top, and states are counted down to −12 eV, or −17 for Rb 4p, Np 6d and Br 4p. A shell may have gaps between its marks, so its centre is a mean and needn't be a level. Weight in a distant band can pull a mark far out, and the centre too.", "The U lowers the filled states of the shell that it acts on and raises the empty ones, so these figures depend on its size.", "In reality the 5f states of Np are much changed by spin–orbit coupling and by correlation, which are left out, so their figures are only a rough guide.", "The shares of the highest filled and the lowest empty state are means over any states that are degenerate with them. Those within 0.3 eV can differ, since a flatter band nearby can outweigh that state.", "The rest of the states lies in shells that aren't named, such as most elements' outer s, or in no orbital, as between the atoms. Most metals' empty p shells aren't projected on, so their neighbours' counts and shares take in part of that weight.", "The empty d shell of Ca is projected on for the shares, and not for the counts.", "The d shells of Ca and Np are wide enough to take in part of the neighbours' states, so their weight in the filled states can be too high.", "These states are calculated without spin–orbit coupling, which would split Br 4p and Rb 4p.", "The remaining notes are on the crystal's structure and ground state.", "The ground state's moments on neptunium are the spins alone, without the orbital moments that spin–orbit coupling brings. The real moments on neptunium, and their order, may be quite different, or they may vanish.", "With spin–orbit coupling a gap in r²SCAN+U is usually too narrow, so it needn't be nearer the real one than the gap without.", "r²SCAN+U can choose the wrong magnetic order, or give one to a crystal that really has none."], "caution": "The crystal's structure or ground state is in some doubt; see the notes after the results.", "values": {"filled_shells": {"Rb 4p": {"electrons_per_atom": 6.0, "centre_eV": -10.27, "lower_mark_eV": -10.3, "upper_mark_eV": -10.3}, "Np 6d": {"electrons_per_atom": 1.7, "centre_eV": null, "lower_mark_eV": null, "upper_mark_eV": -2.2}, "Np 5f": {"electrons_per_atom": 4.2, "centre_eV": -0.3, "lower_mark_eV": -1.9, "upper_mark_eV": 0.0}, "Br 4p": {"electrons_per_atom": 5.5, "centre_eV": -2.33, "lower_mark_eV": -3.2, "upper_mark_eV": -1.7}}, "shares_within_0.3_eV_of_the_valence_band_top_percent": {"Np 5f": 88, "Br 4p": 11, "the rest": 1}, "shares_within_0.3_eV_of_the_conduction_band_bottom_percent": {"Np 5f": 96, "Br 4p": 2, "the rest": 1}, "shares_of_the_highest_filled_state_percent": {"Np 5f": 77, "Br 4p": 21, "the rest": 1}, "shares_of_the_lowest_empty_state_percent": {"Np 5f": 97, "Br 4p": 1, "Ca 3d": 1, "the rest": 1}, "other_spins_edge_below_the_valence_band_top_eV": 1.55, "other_spins_edge_above_the_conduction_band_bottom_eV": 0.85, "top_and_bottom_have_opposite_spins": false}, "structure": {"cell": {"a": 7.596, "c": 14.595}, "sites": [["Rb", "2b", 0, 0, 0], ["Ca", "2c", "1/3", "2/3", 0.25], ["Np", "2d", "2/3", "1/3", 0.25], ["Br", "12i", -0.002, 0.3689, 0.638]], "relaxed_in": "r²SCAN+U (U = 1 eV on Np)", "starting_structure": "a calculated one from the Alexandria database"}, "ground_state": {"method": "r²SCAN+U", "program": "dft", "energy_above_hull_meV_per_atom": 24, "magnetic_order": "ferromagnetic", "kind_of_order_is_decided_in_this_method": false}, "notes_on_the_results": {"notes": ["Part of Np 6d lies far down, among the s bands, which pull its lower mark down to −14.5 eV, and can pull its centre too, which comes out at −4.34 eV, so neither is given as a value.", "The highest energy at which Rb 4p holds most of the states is −10.25 eV, and the next band begins 6.70 eV above that.", "The remaining notes are on the crystal's structure and ground state.", "The magnetic order is undecided, since the lowest states are too close to rank with confidence. The spins lie 7.6 Å or more apart and hardly couple, so they would be paramagnetic at all but the lowest temperatures.", "The electrons with a U may settle in several states, and this is the lowest that a search found in this cell."]}, "run_times": {"this_property": ["r²SCAN+U single point with density of states, 2 runs (18 atoms, 48 k-points, 324-point k-mesh for the density of states, spin-polarised): 40 to 59 s each on 16 vCPUs (AMD EPYC).", "Of these, the runs added for the analysis of the shells (methods run: r²SCAN+U) used 16 vCPU-minutes.", "Of these, the runs added for the analysis of the band edges (methods run: r²SCAN+U) used 11 vCPU-minutes.", "A calculation may also rest on runs that weren't added for it."]}}